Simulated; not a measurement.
{"film": "amorphous Y₂Si₂O₇", "guest": "Ga", "method": "Plane-wave PAW DFT in our DFT code, at Γ, in fixed periodic cells with one added atom of the guest. Many starts were proposed by a learned potential, and r²SCAN found every structure here, with a cutoff of 330 eV, coarse grids and a held total spin. Energies are single points at those structures, with a free spin and the program's search for lower electronic states, in r²SCAN, r²SCAN+rVV10 and PBEsol at 570 eV, and in HSE06 and DD-PBE0 at 510 eV. (The cutoffs are smooth, and the program's warnings quote their upper ends, 10% higher.) Another method may prefer another site, spin or path than r²SCAN's. DD-PBE0 is PBE0 with 1/ε∞ of exact exchange, here 0.32. A full shell with a wide gap was tested for a magnetic state only in r²SCAN. There is no spin–orbit coupling, and no thermal or zero-point term. A cell's highest filled and lowest empty Kohn–Sham levels are given where they lie at the guest, shifted for its images, which can put them outside the gap.", "cells": "The film is modelled by 5 periodic cells, with no surface, which were chosen from 8 for a low energy and a wide gap. They were quenched from the melt, with springs to keep hot anions from pairing: 5 by the learned potential NEP89, under 1 GPa, at a median of about 9 K/ps. The learned potential PET-MAD-S 1.6 then annealed each briefly and kept whichever of 210 or more local disturbances lowered it, and r²SCAN+rVV10 relaxed it to zero stress. This record uses 2 of them.", "check_against_measurements": "We found no measured energy of solution or charge level to check these against. Ten ions' bonds in silica, two silicate glasses and As₂Se₃ were a mean of 3.7% from those in X-ray absorption, and mostly too long, which missed our mark of 3%. The measured ions have compensating charges nearby, which these lack, and six are in a glass of another composition.", "known_errors": "Cells scatter by a median 0.14 eV, and in 10 trials another seed's first search moved the stablest energy by a mean of 0.15 eV (each about 6% of a typical one), and at worst by 0.65 eV. In cells four times as large, 9 energies at charge +1 moved by a mean of 0.02 eV (about 1%), 16 at +2 by 0.10 eV (2%), and 10 at higher charges by 0.25 eV (5%), and at worst by 0.53 eV. About a tenth of charged sites have a potential that is centred away from the guest, and can be further off. VASP's r²SCAN, at the same structures, differed from 21 energies of solution by a mean of 0.04 eV (1.5%). A search twice as hard found a site over 0.1 eV lower for 16 of 81 charges, and ended that much higher for 3. Real films have rarer and deeper sites, and other defects, than a few small cells do, and their density may differ.", "film_alone": {"atoms_in_a_cell": {"O": 70, "Si": 20, "Y": 20}, "density_g_per_cm3": 4.04, "r²SCAN_permittivity_at_Γ_as_a_median_of_three_cells": {"static": 10.99, "optical": 3.09}, "gap_at_Γ_eV": {"r²SCAN": 4.9, "r²SCAN+rVV10": 4.79, "PBEsol": 4.26, "HSE06": 6.02, "DD-PBE0": 7.46}}, "definitions": "An energy of solution is that of moving one atom from its own crystal (orthorhombic (α) Ga, relaxed in each semilocal method on a dense mesh), or from the vacuum, to the lowest site found in a cell. Any electrons go to or from the middle of that method's gap. A real contact sets another Fermi level, and each eV higher adds the charge × 1 eV, so a negative energy needn't mean that the metal dissolves. A charge is the whole cell's, and needn't be the guest's oxidation state. Its images are corrected by Kumagai and Oba's scheme. Charges from 0 to +3 were tried. A learned potential relaxed over 100 starts in a cell, in its voids and its bonds, and at each charge r²SCAN relaxed the lowest few and some others. In cell 1 r²SCAN also started from low sites found there for Pd and Fe. In cell 2 r²SCAN also started from low sites found there for Ir. The guest replaces no atom, so a slow reaction with the film could end lower. A charge has values only if r²SCAN leaves no loose electron, hole or spin in the film in at least half of the cells, though the film's own bonds may take up or give a pair of electrons. A level under 0 or over the gap lies in a band. Two of the film's atoms count as bonded up to 0.33 Å over their covalent radii's sum, unless both are Si, Ge, B or P and they share two or more N, O or C neighbours. A bond is listed as broken or made only if their distance also changes by over 0.5 Å, and a metal's contacts with metals, Si or Ge aren't listed.", "stablest_charge_at_mid-gap": {"r²SCAN": "+1", "r²SCAN+rVV10": "+1", "PBEsol": "+1", "HSE06": "+3", "DD-PBE0": "+3"}, "its_mean_energy_of_solution_eV": {"from_its_crystal": {"r²SCAN": 0.31, "r²SCAN+rVV10": 0.1, "PBEsol": 0.32}, "from_the_free_atom": {"r²SCAN": -2.53, "r²SCAN+rVV10": -2.93, "PBEsol": -2.74, "HSE06": -2.87, "DD-PBE0": -3.3}}, "references'_moments_μB": {"the_free_atom": 1.0}, "mean_charge_levels_over_the_valence_edge_eV": {"r²SCAN": {"+3/+1": 2.38, "+1/0": 3.99}, "r²SCAN+rVV10": {"+3/+1": 2.36, "+1/0": 3.96}, "PBEsol": {"+3/+1": 2.03, "+1/0": 3.7}, "HSE06": {"+3/+1": 3.22, "+1/0": 4.87}, "DD-PBE0": {"+3/+1": 4.07, "+1/0": 5.7}}, "methods_agree_on": {"the_stablest_charge": false, "the_sign_from_its_crystal": true, "the_sign_from_the_free_atom": true}, "by_charge": {"+1": {"mean_from_its_crystal_eV": {"r²SCAN": 0.31, "r²SCAN+rVV10": 0.1, "PBEsol": 0.32}, "mean_from_the_free_atom_eV": {"r²SCAN": -2.53, "r²SCAN+rVV10": -2.93, "PBEsol": -2.74, "HSE06": -2.46, "DD-PBE0": -2.62}, "r²SCAN_lowest_sites": {"cell 1": {"from_its_crystal_eV": -0.05, "charge_correction_in_that_eV": 0.13, "film's_bonds_changed": {"broken": {"Y–O": 10, "Si–O": 1}, "made": {"Y–O": 6, "Si–O": 1}}, "neighbours_Å": "O 1.94, O 2.09, O 2.42, Y 3.27", "guest's_Bader_charge_e": 0.76, "cell's_moment_μB": 0, "highest_filled_level": {"over_the_film's_valence_edge_eV": 1.68, "share_on_the_guest": 0.44}, "atoms_within_3.6_Å_of_the_guest_xyz": "O 1.90 0.35 -0.17; O -0.03 0.59 -2.00; O 1.15 -2.13 0.06; O 0.16 2.53 0.42; O -0.44 -1.16 2.58; Si -1.41 2.78 0.13; O -2.51 1.78 0.77; Y -1.04 -2.77 1.26; Y -2.14 0.33 2.44; Y 2.43 -0.46 -2.20; Si -0.84 1.83 -2.64; Si 0.77 -3.05 -1.22; O 0.84 -2.10 -2.55; Y 2.31 2.50 -0.31; Y 3.13 -1.35 0.93; O -1.59 2.77 -1.53"}, "cell 2": {"charge_correction_in_that_eV": 0.16, "film's_bonds_changed": {"broken": {"Y–O": 19, "Si–O": 1}, "made": {"Y–O": 18, "Si–O": 2}}, "neighbours_Å": "O 2.00, O 2.09, Y 3.24", "guest's_Bader_charge_e": 0.78, "cell's_moment_μB": 0, "highest_filled_level": {"over_the_film's_valence_edge_eV": 0.86, "share_on_the_guest": 0.49}}}}, "+2": {"mean_from_its_crystal_eV": {"r²SCAN": 0.78, "r²SCAN+rVV10": 0.52, "PBEsol": 0.86}, "mean_from_the_free_atom_eV": {"r²SCAN": -2.06, "r²SCAN+rVV10": -2.51, "PBEsol": -2.21, "HSE06": -2.19, "DD-PBE0": -2.47}, "r²SCAN_lowest_sites": {"cell 1": {"from_its_crystal_eV": 0.0, "charge_correction_in_that_eV": 0.48, "film's_bonds_changed": {"broken": {"Y–O": 8, "Si–O": 1}, "made": {"Y–O": 6, "Si–O": 1}}, "neighbours_Å": "O 1.88, O 2.04, O 2.04, O 2.28", "guest's_Bader_charge_e": 1.32, "cell's_moment_μB": 1.0, "guest's_Hirshfeld_moment_μB": 0.44, "highest_filled_level": {"over_the_film's_valence_edge_eV": 1.96, "share_on_the_guest": 0.44}, "lowest_empty_level": {"over_the_film's_valence_edge_eV": 3.4, "share_on_the_guest": 0.4}}, "cell 2": {"charge_correction_in_that_eV": 0.65, "film's_bonds_changed": {"broken": {"Y–O": 19, "Si–O": 1}, "made": {"Y–O": 18, "Si–O": 2}}, "neighbours_Å": "O 1.94, O 1.98, O 2.10", "guest's_Bader_charge_e": 1.38, "cell's_moment_μB": 1.0, "guest's_Hirshfeld_moment_μB": 0.49, "highest_filled_level": {"over_the_film's_valence_edge_eV": 1.19, "share_on_the_guest": 0.47}, "lowest_empty_level": {"over_the_film's_valence_edge_eV": 2.58, "share_on_the_guest": 0.45}, "atoms_within_3.6_Å_of_the_guest_xyz": "O -1.04 1.23 -1.09; O -0.23 1.32 1.45; O -0.91 -1.87 -0.35; O 1.98 -1.79 0.42; O 1.50 -1.03 -2.16; Si -0.13 2.58 -1.38; O 1.44 2.28 -1.18; Si 1.13 1.99 2.17; O 2.11 0.71 2.37; Si 2.19 -2.11 -1.15; Si -2.43 -2.23 -0.91; Y -3.17 1.25 -0.37; O -3.12 -0.79 -1.22; Y 0.34 -3.31 1.00; O 0.11 -1.90 3.01"}}}, "+3": {"mean_from_its_crystal_eV": {"r²SCAN": 0.46, "r²SCAN+rVV10": 0.17, "PBEsol": 0.53}, "mean_from_the_free_atom_eV": {"r²SCAN": -2.38, "r²SCAN+rVV10": -2.86, "PBEsol": -2.54, "HSE06": -2.87, "DD-PBE0": -3.3}, "r²SCAN_lowest_sites": {"cell 1": {"from_its_crystal_eV": -0.71, "charge_correction_in_that_eV": 1.17, "film's_bonds_changed": {"broken": {"Y–O": 9, "Si–O": 1}, "made": {"Y–O": 5, "Si–O": 1}}, "guest's_Bader_charge_e": 1.95, "cell's_moment_μB": 0}, "cell 2": {"charge_correction_in_that_eV": 1.39, "film's_bonds_changed": {"broken": {"Y–O": 19, "Si–O": 1}, "made": {"Y–O": 16, "Si–O": 2}}, "guest's_Bader_charge_e": 1.99, "cell's_moment_μB": 0, "lowest_empty_level": {"over_the_film's_valence_edge_eV": 3.24, "share_on_the_guest": 0.25}, "atoms_within_3.6_Å_of_the_guest_xyz": "O -0.04 1.23 1.40; O -0.98 -1.59 -0.28; O -0.89 1.28 -1.08; O 1.60 -1.12 0.24; O 1.34 -0.77 -2.31; Si 2.04 -1.75 -1.24; Si -0.06 2.69 -1.39; O 1.51 2.40 -1.21; Si 1.23 2.11 2.10; Si -2.44 -2.03 -0.99; Y 0.22 -3.18 0.95; O 0.05 -1.76 2.89; O 2.26 0.91 2.40; O -3.12 -0.61 -1.38; Y -3.14 1.40 -0.50"}}}}, "doubts": ["Some of these results are doubtful; see the notes after them."], "notes_on_the_results": {"doubts": ["At charge 0 in cell 1, in r²SCAN, r²SCAN+rVV10, PBEsol, HSE06 and DD-PBE0, an electron lies in the film, away from the guest.", "At charge 0 in cell 2, the film ends 1.49 eV lower in r²SCAN once the guest is taken out again, and that gain isn't counted.", "At charge +1 in cell 2, the film ends 1.49 eV lower in r²SCAN once the guest is taken out again, and that gain isn't counted.", "At charge +2 in cell 2, the film ends 1.49 eV lower in r²SCAN once the guest is taken out again, and that gain isn't counted.", "At charge +3 in cell 2, the film ends 1.49 eV lower in r²SCAN once the guest is taken out again, and that gain isn't counted."]}, "run_times": ["the guest's starting places, by geometry alone, 2 runs: 7 to 10 s each on 4 vCPUs (AMD EPYC 9755).", "relaxations with a learned potential, and not DFT, 16 runs (111 atoms): 8 to 41 s each on one shared H100.", "relaxations at each charge, in r²SCAN at the searches' cutoff, in our DFT code, 2 runs (111 atoms): 70 to 103 s each on one H100.", "relaxations at each charge, in r²SCAN at the searches' cutoff, in our DFT code, 9 runs (111 atoms): 64 to 812 s each on 4 vCPUs (AMD EPYC 9755).", "relaxations of the film with the guest taken out, in r²SCAN at the searches' cutoff, in our DFT code, 6 runs (110 atoms): 118 to 317 s each on 4 vCPUs (AMD EPYC 9755).", "single points in r²SCAN, with the search for lower states, in our DFT code, 6 runs (110 atoms): 103 to 352 s each on 8 vCPUs (AMD EPYC 9755).", "single points in r²SCAN, then r²SCAN+rVV10, then PBEsol, with the search for lower states, in our DFT code, 10 runs (110 to 111 atoms): 135 to 339 s each on 8 vCPUs (AMD EPYC 9755, Intel Xeon).", "single points in HSE06, then DD-PBE0, with the search for lower states, in our DFT code, 2 runs (110 atoms): 15 to 20 s each on one H200.", "single points in HSE06, then DD-PBE0, with the search for lower states, in our DFT code, 8 runs (111 atoms): 20 to 47 s each on one H100.", "the free atom in r²SCAN, in our DFT code (1 atoms): 166 s on 8 vCPUs (AMD EPYC).", "the free atom in r²SCAN+rVV10, in our DFT code (1 atoms): 173 s on 8 vCPUs (AMD EPYC).", "the free atom in PBEsol, in our DFT code (1 atoms): 154 s on 8 vCPUs (AMD EPYC).", "the free atom in HSE06, in our DFT code (1 atoms): 164 s on 8 vCPUs (AMD EPYC).", "the free atom in DD-PBE0, in our DFT code (1 atoms): 497 s on 8 vCPUs (Intel Xeon).", "the guest's own crystal, relaxed in r²SCAN, in our DFT code (4 atoms): 36 s on 8 vCPUs (AMD EPYC).", "the guest's own crystal, relaxed in r²SCAN+rVV10, in our DFT code (4 atoms): 31 s on 8 vCPUs (AMD EPYC).", "the guest's own crystal, relaxed in PBEsol, in our DFT code (4 atoms): 22 s on 8 vCPUs (AMD EPYC)."]}